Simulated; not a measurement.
{"formula": "Cu2P7", "space_group": "C2/m", "property": "point defect", "of": {"defect": "N on P's site", "site": ["P", "8j", 0.1195, 0.3425, 0.1692]}, "method": {"name": "HSE06 supercell at one k-point, with the atoms held where r²SCAN left them after a search in PBEsol, and corrected for its size", "program": "VASP 6.6.1, with our DFT code for the band gap and the permittivities, and pydefect 0.10.1 for the correction"}, "notes": ["An electron that might trap itself beside it wasn't sought. Only the nearest neighbours are listed, so longer bonds may be left out."], "structure": {"cell": {"a": 12.646, "b": 7.243, "c": 14.646, "beta": 107.51}, "sites": [["Cu", "4i", 0.0337, 0, 0.3557], ["Cu", "4i", 0.1562, 0, 0.9669], ["Cu", "4i", 0.2813, 0, 0.5732], ["Cu", "4i", 0.3809, 0, 0.2061], ["P", "4i", 0.1042, 0, 0.796], ["P", "4i", 0.2233, 0, 0.4074], ["P", "4i", 0.3462, 0, 0.0442], ["P", "4i", 0.472, 0, 0.6445], ["P", "8j", 0.0192, 0.2538, 0.5781], ["P", "8j", 0.0924, 0.2646, 0.0181], ["P", "8j", 0.1195, 0.3425, 0.1692], ["P", "8j", 0.2017, 0.2422, 0.6225], ["P", "8j", 0.2053, 0.2346, 0.7758]], "relaxed_in": "r²SCAN", "starting_structure": "a calculated one from the Materials Project"}, "values": {"host_band_gap_eV": 1.29, "stable_charges": [0], "transition_levels": []}, "ground_state": {"method": "r²SCAN", "program": "our DFT code", "energy_above_hull_meV_per_atom": 0, "magnetic_order": "none"}, "notes_on_the_results": {"notes": ["Charges from +2 to −2 were calculated, in a supercell of 108 atoms whose images lie 12.6 Å apart. There, at one mean-value k-point, away from Γ, VASP relaxed 16 defect structures with PBEsol, and then, with r²SCAN, the best at each charge that the defect held. A relaxation stops, often at its first step in the second functional, once it is predicted to gain under 4 meV more in the first or 8 meV in the second, and that gain is counted. One that runs out of steps may have up to 50 meV left. The size correction (after Kumagai and Oba) uses a static permittivity of 12.8 to 13.3 by axis. Of three sites it is on the one that is lowest at a charge of 0, by 0.44 and 0.46 eV in PBEsol. Its other charges were started only there, and on another site its levels may differ. Of the nine sites that P has, only three were calculated.", "VASP then ran HSE06 on three of the defect's structures and on the perfect cell, with the atoms held. Those are the states that were stable in r²SCAN or might become so, and the hybrid hasn't tested any other charge. The valence-band top is the perfect cell's highest level, moved by r²SCAN's step from its k-point to the true top, and the gap of 1.3 eV is HSE06's by our DFT code.", "The defect is neutral at every Fermi level, with no level found in the gap. No positive state was found to be stable in the gap. No negative state was found to be stable in the gap (though the crossing (0/−2) lies only 0.09 eV inside the conduction band).", "Counting from the valence-band top, the study from r²SCAN's energies, in the same gap, has (0/−1) at 1.19 eV.", "At a charge of 0, it has 3 P at 1.75 to 1.80 Å, where P had 3 P at 2.19 to 2.28 Å, and lies 0.7 Å off the site.", "The remaining notes are on the crystal's structure and ground state.", "At its size, the gap in r²SCAN is typically 20 to 40% too narrow, by our tests, and can be under half the real one."], "on_the_method": {"known_error": "This sort of defect wasn't checked systematically, but donors' levels deeper than 0.1 eV were 0.3 eV from measured ones on average, and anion vacancies' 0.5 eV."}}, "run_times": {"this_property": ["Our DFT code, r²SCAN single point (36 atoms, 15 k-points): 27 s on 4 vCPUs (Intel Xeon Platinum 8223CL).", "Our DFT code, HSE06 single point with band energies (36 atoms, 30 k-points, bands at 1 k-point): 8.2 min on 32 vCPUs (Intel Xeon).", "Our DFT code, r²SCAN single point with band energies (36 atoms, 32 k-points, bands at 4 k-points): 19 s on 4 vCPUs (AMD EPYC 9R45).", "Our DFT code, r²SCAN DFPT Γ-point phonons, permittivity and Born charges with their ground state (36 atoms, 64 k-points, further k-points of its own for the field's response): 10 min on 16 vCPUs (Intel Xeon 6975P-C).", "pydefect, finite-size charge corrections, 16 runs: 2 to 3 s each on 4 vCPUs, summing to 34 s.", "Its runs, timed or not, include those on the perfect crystal, and the semilocal search for the defect's structures."]}}